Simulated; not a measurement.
{"title": "First ligand exchange, on Ge(100)-(2×1), with one SH and one H on each dimer, and every SH on the same side of the row: Hf(NMe₂)₄ binds at S–H and loses NMe₂ as HNMe₂", "sort": "first ligand exchange", "process": "Steps of this sort occur in a precursor's half-cycle of atomic layer deposition. These molecules and this surface are one of many combinations that were calculated for comparison, and need not be a working process.", "equation": "S–H* + Hf(NMe₂)₄ → S–Hf(NMe₂)₃* + HNMe₂", "notation": "A star marks what is bound to the surface. NMe₂ is dimethylamido.", "surface": "Ge(100)-(2×1), with one SH and one H on each dimer, and every SH on the same side of the row", "molecules": ["Hf(NMe₂)₄, tetrakis(dimethylamido)hafnium (TDMAH)", "HNMe₂, dimethylamine"], "series": [{"series": "on several surfaces: Hf(NMe₂)₄ binds at X–H and loses NMe₂ as HNMe₂", "what_changes": "the surface", "here": "Ge(100)-(2×1), with one SH and one H on each dimer, and every SH on the same side of the row"}, {"series": "on Ge(100)-(2×1), with one SH and one H on each dimer, and every SH on the same side of the row: M(NMe₂)₄ binds at S–H and loses NMe₂ as HNMe₂", "what_changes": "the central atom M", "here": "Hf"}, {"series": "on Ge(100)-(2×1), with one SH and one H on each dimer, and every SH on the same side of the row: HfL₄ binds at S–H and loses L as HL", "what_changes": "the ligand L", "here": "NMe₂"}], "method": {"slab": "The slab was cut from the bulk crystal, with 7 atomic layers and an H-capped back. The lowest 2 layers and their H are held. The best arrangements from annealing with the learned potential PET-MAD-S were at most 0.01 eV lower in DFT. The cell has r²SCAN+rVV10's own lattice constants. For this record DFT relaxed all but the 32 held atoms of the slab's 84 (Ge₅₆H₂₄S₄), in a periodic cell of 11.31 by 11.31 Å at 90° (1.28 nm²) that is 30 Å high.", "dft": "Plane-wave PAW DFT in our DFT code, with a cutoff of 510 eV (around which the plane waves fade out), a 2×2 mesh of k-points shifted from Γ by 0.5 and 0.5 of a step, Gaussian smearing of 0.01 eV and a dipole correction. Each gas is one molecule in a box, at the same cutoff. Structures were converged on r²SCAN+rVV10's own forces, to 0.03 eV/Å unless a doubt says otherwise, by our optimiser, in which a learned potential only chooses the next point. Each energy is then a single point with a search for lower electronic states, magnetic ones included. The values in HSE06-D3(BJ), rev-vdW-DF2, RPBE and ωB97M-V are such single points on r²SCAN+rVV10's structures, and not those methods' own minima or saddles. RPBE has no dispersion term, so can put a state that dispersion binds, as it does a large adsorbed molecule, far too high.", "search": "Paths were searched with the potential PET-MAD (PET-MAD-S 1.6, learned from r²SCAN without spin), with D3(BJ) added. From 8 choices of reacting atoms it relaxed 261 poses with the bonds half made, tried to climb from 34 of them to saddles, and drove the bonds from 20 other starts, and found 25 paths, repeats included. The choices were of these sorts: at an SH bonded to one Ge, with that group's own hydrogen; at an SH bonded to one Ge, with that group's own hydrogen, from a start that also touches an SH bonded to one Ge. A second learned potential made 178 further searches for saddles and relaxed 200 poses of the adsorbed gas. The path that is given began as the second potential's proposal. 3 of the lowest paths were then tried in DFT. The record gives one that runs downhill from the gas if there is one, and otherwise the lowest, preferring those without side reactions. Each saddle has a negative curvature in DFT, and was followed down on both sides. A lower path, or another reaction altogether, may exist. Any barrier between the gas and the path's start wasn't searched for in DFT.", "zero_point_terms": "They are harmonic, from the vibrations of 19 atoms at and around the reacting bonds, with all the others held. Each is for r²SCAN+rVV10's own states, and needn't suit a method whose value is between others. None is given for a value whose free molecule isn't wholly among those atoms.", "warnings": "The optimiser's points go through the program's interface for dynamics, which can warn of a trajectory's energy whenever the search jumps to an unrelated structure. A real change of electronic state at a given structure shows against its single point, and is then listed as a doubt."}, "known_errors": ["This sort of step missed our check against measurements. Against 4 measured apparent activation energies, of silanes with silica's OH and of water with Al–CH₃, with zero-point terms added, r²SCAN+rVV10 was off by 0.27 eV on average (31% of their mean size), and too low in 2. On the same structures the error was 0.26 eV (30%) in HSE06-D3(BJ), 0.28 eV (33%) in rev-vdW-DF2, 0.48 eV (56%) in RPBE. Of 5 differences over 0.3 eV between those cases, r²SCAN+rVV10 had the right sign in 3, and was off by 0.45 eV (55%) on average. One reference was measured in supercritical CO₂, and one is our slope through two measured rates. No barrier of a metal precursor, or on a nitride, was checked. As a rough test of energies, one molecule's ligand exchanges in r²SCAN+rVV10 released this share of a whole cycle's measured heat, which includes the film's condensation: 72% for Al₂O₃.", "In 97 random steps of this kind, searched with one potential, a second search with twice the tries found a path more than 0.1 eV lower, or one with no barrier, in 16, where barriers averaged 0.9 eV. Three slower ones hadn't ended, and neither search can find a mechanism that wasn't among its routes.", "On our structures, mostly of non-metals, VASP's single points repeated 133 of r²SCAN+rVV10's barriers to 0.008 eV on average (1% of their mean size), and 159 reaction energies to 0.012 eV (1%). A finer k-mesh moved such values by under 0.01 eV on average (under 1%), and by 0.17 eV at most.", "Energies are electronic ones, extrapolated to no smearing, with no zero-point, thermal or entropy terms and no spin–orbit coupling. They hold for this slab and coverage, and the slab's size wasn't varied for this case."], "doubts": ["Some of these results are doubtful; see the notes after them."], "reacting_bonds": {"site_and_mechanism": "at an SH bonded to one Ge, with that group's own hydrogen, from a start that also touches an SH bonded to one Ge (as the search began, since a pair that it drew together doesn't meet on the path)", "bonds_to_form": ["H84–N87", "Hf85–S83"], "bonds_to_break": ["S83–H84"], "pairs_that_the_search_drew_together": ["Hf85–S81"], "bonds_free_to_break_or_stay": ["Hf85–N87"]}, "outcome": "One saddle was found on the path. The path's largest rise is from the path's end to the products apart.", "values": [{"quantity": "barrier", "definition": "The energy of the saddle less that of the path's start.", "eV": {"r²SCAN+rVV10": 0.02, "HSE06-D3(BJ)": 0.04, "rev-vdW-DF2": 0.03, "RPBE": 0.08, "ωB97M-V": 0.14}, "agreement": "The slab's 4 methods with dispersion span 0.12 eV.", "zero_point_term_to_add_eV": {"r²SCAN+rVV10": -0.03}}, {"quantity": "saddle's energy from the gas", "definition": "The energy of the saddle less that of the reactants apart. It's negative where the saddle lies below the gas's level.", "eV": {"r²SCAN+rVV10": -0.67, "HSE06-D3(BJ)": -0.72, "rev-vdW-DF2": -0.57, "RPBE": 0.67, "ωB97M-V": -0.55}, "agreement": "The slab's 4 methods with dispersion agree on the sign, and span 0.17 eV, or 25% of r²SCAN+rVV10's value. RPBE, without dispersion, has the opposite sign to r²SCAN+rVV10."}, {"quantity": "reverse barrier", "definition": "The energy of the saddle less that of the path's end.", "eV": {"r²SCAN+rVV10": 0.91, "HSE06-D3(BJ)": 0.96, "rev-vdW-DF2": 0.81, "RPBE": 0.48, "ωB97M-V": 1.08}, "agreement": "The slab's 4 methods with dispersion span 0.27 eV, or 30% of r²SCAN+rVV10's value.", "zero_point_term_to_add_eV": {"r²SCAN+rVV10": -0.21}}, {"quantity": "largest rise", "definition": "Each method's own largest rise from one state to a later one, between the reactants and the products, among the states that it calculated. In r²SCAN+rVV10 it's from the path's end to the products apart.", "eV": {"r²SCAN+rVV10": 0.44, "HSE06-D3(BJ)": 0.4, "rev-vdW-DF2": 0.37, "RPBE": 0.67, "ωB97M-V": 0.49}, "agreement": "The slab's 4 methods with dispersion span 0.12 eV, or 27% of r²SCAN+rVV10's value.", "zero_point_term_to_add_eV": {"r²SCAN+rVV10": -0.09}}, {"quantity": "adsorption energy", "definition": "The energy of the path's start less that of the reactants apart. It's negative where the gas binds, before it reacts. Only places near the reacting sites were searched.", "eV": {"r²SCAN+rVV10": -0.69, "HSE06-D3(BJ)": -0.77, "rev-vdW-DF2": -0.6, "RPBE": 0.59, "ωB97M-V": -0.69}, "agreement": "The slab's 4 methods with dispersion agree on the sign, and span 0.17 eV, or 25% of r²SCAN+rVV10's value. RPBE, without dispersion, has the opposite sign to r²SCAN+rVV10."}, {"quantity": "reaction energy", "definition": "The energy of the products apart less that of the reactants apart. It's negative where the step releases energy. The surface after was relaxed from this path's end, and may not be in its lowest form.", "eV": {"r²SCAN+rVV10": -1.13, "HSE06-D3(BJ)": -1.29, "rev-vdW-DF2": -1.01, "RPBE": -0.35, "ωB97M-V": -1.15}, "agreement": "The slab's 4 methods with dispersion agree on the sign, and span 0.28 eV, or 25% of r²SCAN+rVV10's value. RPBE, without dispersion, has the same sign as r²SCAN+rVV10."}, {"quantity": "reaction energy before anything leaves", "definition": "The energy of the path's end less that of the reactants apart.", "eV": {"r²SCAN+rVV10": -1.58, "HSE06-D3(BJ)": -1.69, "rev-vdW-DF2": -1.38, "RPBE": 0.19, "ωB97M-V": -1.63}, "agreement": "The slab's 4 methods with dispersion agree on the sign, and span 0.31 eV, or 20% of r²SCAN+rVV10's value. RPBE, without dispersion, has the opposite sign to r²SCAN+rVV10."}, {"quantity": "desorption energy of what leaves", "definition": "The energy of the products apart less that of the path's end. It includes the surface's relaxation afterwards, and no barrier to it was searched for.", "eV": {"r²SCAN+rVV10": 0.44, "HSE06-D3(BJ)": 0.4, "rev-vdW-DF2": 0.37, "RPBE": -0.54, "ωB97M-V": 0.49}, "agreement": "The slab's 4 methods with dispersion agree on the sign, and span 0.12 eV, or 27% of r²SCAN+rVV10's value. RPBE, without dispersion, has the opposite sign to r²SCAN+rVV10.", "zero_point_term_to_add_eV": {"r²SCAN+rVV10": -0.09}}], "rate_constants": {"about": "log₁₀ of rates in s⁻¹ over one saddle at one site, by harmonic transition-state theory. Each takes its method's energies, and r²SCAN+rVV10's quantum vibrations of the atoms that the zero-point terms cover, with those under 50 cm⁻¹ raised to that. The spread is that of the methods with dispersion. It isn't the whole error, since tunnelling, other paths, anharmonic motion and the other atoms' entropy are left out. None is given where a barrier is too low for the theory, or from a molecule that the method binds by under 3kT. They haven't been checked against measurements, and aren't rates of growth or etching.", "tables": [{"of": "From the path's start over the saddle. The molecule can desorb instead, so this doesn't rank gases by how readily they react. Another stretch of the step rises by more than this barrier, so the whole step can be slower.", "rates": [{"celsius": 100, "log10_per_second": {"r²SCAN+rVV10": null, "HSE06-D3(BJ)": null, "rev-vdW-DF2": null, "RPBE": null, "ωB97M-V": 11.0}}, {"celsius": 200, "log10_per_second": {"r²SCAN+rVV10": null, "HSE06-D3(BJ)": null, "rev-vdW-DF2": null, "RPBE": null, "ωB97M-V": 11.3}}, {"celsius": 300, "log10_per_second": {"r²SCAN+rVV10": null, "HSE06-D3(BJ)": null, "rev-vdW-DF2": null, "RPBE": null, "ωB97M-V": 11.5}}, {"celsius": 400, "log10_per_second": {"r²SCAN+rVV10": null, "HSE06-D3(BJ)": null, "rev-vdW-DF2": null, "RPBE": null, "ωB97M-V": 11.7}}]}, {"of": "Backwards from the path's end over the saddle. The molecule can desorb instead, so this doesn't rank gases by how readily they react.", "rates": [{"celsius": 100, "log10_per_second": {"r²SCAN+rVV10": 3.5, "HSE06-D3(BJ)": 2.7, "rev-vdW-DF2": 4.8, "RPBE": null, "ωB97M-V": 1.2}, "spread_in_decades": 3.6}, {"celsius": 200, "log10_per_second": {"r²SCAN+rVV10": 5.5, "HSE06-D3(BJ)": 5.0, "rev-vdW-DF2": 6.6, "RPBE": null, "ωB97M-V": 3.7}, "spread_in_decades": 2.9}, {"celsius": 300, "log10_per_second": {"r²SCAN+rVV10": 6.9, "HSE06-D3(BJ)": 6.4, "rev-vdW-DF2": 7.8, "RPBE": null, "ωB97M-V": 5.4}, "spread_in_decades": 2.4}, {"celsius": 400, "log10_per_second": {"r²SCAN+rVV10": 7.9, "HSE06-D3(BJ)": 7.5, "rev-vdW-DF2": 8.6, "RPBE": null, "ωB97M-V": 6.6}, "spread_in_decades": 2.0}]}]}, "notes": ["The search met a form of the surface 0.03 eV below the one that it began from, and energies count from the lower. A state that doesn't share that form may be too high by about as much.", "A separate search over sites and conformers found no product of this equation alone that lies more than 0.05 eV below this path's."], "states": {"about": "All of these are r²SCAN+rVV10's, unless a key names another method. An atom's number is its place in the cell, and a bonded neighbour is any atom within about 1.3 times the sum of the covalent radii, which at a saddle can be a mere contact. Energies count from the surface before the step, with any arriving gas far away. An imaginary wavenumber is from DFT's curvature along a direction that the optimiser's model gave, so its size is a lower limit. Stiff vibrations are the harmonic ones above 1300 cm⁻¹, of the atoms around the reacting bonds alone. Bader's charges are left out where their basins were doubtful, and on a slab with covalent bonds between like atoms, where their signs can mislead. Löwdin's are on another scale, and are too positive by the electrons that their orbitals miss, as their mean shows. A slab's gap and edges are those of the whole thin slab at its k-points, surface states and underside included, so they aren't the material's own. Those points omit Γ, so they can overstate even the slab's gap, and serve only to compare states. Where a molecule has no bound empty level, its LUMO is a state of its box. The dipole is the whole cell's, and is positive where its positive end is on top.", "in_order": [{"state": "the surface before the step", "is": "a minimum", "lengths_Å": {"S83–H84": 1.35}, "stiff_vibrations_per_cm": [2631, 2635], "bonded_neighbours_Å": {"S81": "H82 1.35, Ge55 2.25", "S83": "H84 1.35, Ge56 2.25", "H84": "S83 1.35"}, "loewdin_charges_e": {"S81": -0.22, "S83": -0.22, "H84": 0.16, "mean of all atoms": 0.03}, "gap_eV": {"r²SCAN+rVV10": 1.39, "HSE06-D3(BJ)": 1.79}, "band_edges_from_the_vacuum_eV": {"r²SCAN+rVV10": {"highest_filled": -5.29, "lowest_empty": -3.9}, "HSE06-D3(BJ)": {"highest_filled": -5.5, "lowest_empty": -3.71}}, "dipole_e_Å": -0.28}, {"state": "the arriving gas", "is": "a molecule of HfC₈H₂₄N₄", "lengths_Å": {"Hf85–N87": 2.03}, "bonded_neighbours_Å": {"Hf85": "N114 2.03, N87 2.03, N96 2.03, N105 2.04", "N87": "C88 1.44, C86 1.45, Hf85 2.03"}, "loewdin_charges_e": {"Hf85": 1.31, "N87": -0.43, "mean of all atoms": 0.04}, "homo_lumo_gap_eV": {"r²SCAN+rVV10": 4.44, "HSE06-D3(BJ)": 4.79}}, {"state": "the path's start", "is": "a minimum", "energy_eV": -0.69, "lengths_Å": {"H84–N87": 2.03, "Hf85–S83": 4.31, "S83–H84": 1.38, "Hf85–S81": 5.44, "Hf85–N87": 2.06}, "bonded_neighbours_Å": {"S81": "H82 1.35, Ge55 2.24", "S83": "H84 1.38, Ge56 2.24", "H84": "S83 1.38", "Hf85": "N96 2.03, N105 2.03, N114 2.03, N87 2.06", "N87": "C88 1.44, C86 1.46, Hf85 2.06"}, "loewdin_charges_e": {"S81": -0.21, "S83": -0.25, "H84": 0.14, "Hf85": 1.3, "N87": -0.43, "mean of all atoms": 0.03}, "gap_eV": {"r²SCAN+rVV10": 1.28, "HSE06-D3(BJ)": 1.77}, "dipole_e_Å": 0.01}, {"state": "the saddle", "is": "a saddle", "energy_eV": -0.67, "lengths_Å": {"H84–N87": 1.61, "Hf85–S83": 4.17, "S83–H84": 1.48, "Hf85–S81": 5.25, "Hf85–N87": 2.1}, "angles_deg": {"S83–H84–N87": 164, "Hf85–N87–H84": 103, "H84–S83–Hf85": 26, "N87–Hf85–S83": 45}, "imaginary_wavenumber_per_cm": 218, "bonded_neighbours_Å": {"S81": "H82 1.35, Ge55 2.25", "S83": "H84 1.48, Ge56 2.22", "H84": "S83 1.48", "Hf85": "N96 2.02, N114 2.02, N105 2.02, N87 2.10", "N87": "C88 1.46, C86 1.46, Hf85 2.10"}, "loewdin_charges_e": {"S81": -0.22, "S83": -0.34, "H84": 0.15, "Hf85": 1.31, "N87": -0.41, "mean of all atoms": 0.03}, "gap_eV": {"r²SCAN+rVV10": 1.36, "HSE06-D3(BJ)": 1.76}, "dipole_e_Å": 0.26}, {"state": "the path's end", "is": "a minimum", "energy_eV": -1.58, "lengths_Å": {"H84–N87": 1.02, "Hf85–S83": 2.71, "S83–H84": 2.53, "Hf85–S81": 4.77, "Hf85–N87": 2.38}, "bonded_neighbours_Å": {"S81": "H82 1.35, Ge55 2.25", "S83": "Ge56 2.20, Hf85 2.71", "H84": "N87 1.02", "Hf85": "N114 2.02, N105 2.03, N96 2.06, N87 2.38, S83 2.71", "N87": "H84 1.02, C88 1.47, C86 1.47, Hf85 2.38"}, "loewdin_charges_e": {"S81": -0.22, "S83": -0.52, "H84": 0.3, "Hf85": 1.28, "N87": -0.34, "mean of all atoms": 0.03}, "gap_eV": {"r²SCAN+rVV10": 1.26, "HSE06-D3(BJ)": 1.74}, "dipole_e_Å": 0.27}, {"state": "the surface after the step", "is": "a minimum", "lengths_Å": {"Hf85–S83": 2.51, "Hf85–S81": 4.29}, "stiff_vibrations_per_cm": [2617], "bonded_neighbours_Å": {"S81": "H82 1.35, Ge55 2.25", "S83": "Ge56 2.22, Hf85 2.51", "Hf85": "N105 2.00, N96 2.00, N114 2.01, S83 2.51"}, "loewdin_charges_e": {"S81": -0.22, "S83": -0.48, "Hf85": 1.2, "mean of all atoms": 0.03}, "gap_eV": {"r²SCAN+rVV10": 1.36, "HSE06-D3(BJ)": 1.76}, "band_edges_from_the_vacuum_eV": {"r²SCAN+rVV10": {"highest_filled": -4.62, "lowest_empty": -3.27}, "HSE06-D3(BJ)": {"highest_filled": -4.87, "lowest_empty": -3.11}}, "dipole_e_Å": 0.18}, {"state": "the leaving gas", "is": "a molecule of C₂H₇N", "lengths_Å": {"H84–N87": 1.01}, "bonded_neighbours_Å": {"H84": "N87 1.01", "N87": "H84 1.01, C88 1.45, C86 1.45"}, "loewdin_charges_e": {"H84": 0.31, "N87": -0.41, "mean of all atoms": 0.04}, "homo_lumo_gap_eV": {"r²SCAN+rVV10": 5.15, "HSE06-D3(BJ)": 5.6}}]}, "structures": {"about": "Positions in Å of the reacting groups and the atoms that hold them, with the vacuum along +z. The slab is periodic in its plane, so two bonded atoms may be printed a cell apart. The minima and saddles are r²SCAN+rVV10's.", "the path's start": "Ge55 11.85 -0.53 15.26; Ge56 14.70 2.29 15.30; S81 11.30 0.12 17.34; H82 10.59 -0.99 17.60; S83 14.05 2.97 17.34; H84 15.02 2.35 18.11; Hf85 15.64 0.62 20.58; C86 16.11 3.46 20.21; N87 16.44 2.21 19.55; C88 17.54 2.35 18.62; H89 17.01 3.95 20.62; H90 15.62 4.18 19.54; H91 15.43 3.29 21.05; H92 17.26 2.94 17.73; H93 17.88 1.37 18.28; H94 18.39 2.86 19.08; C95 15.73 0.70 23.75; N96 16.39 0.71 22.46; C97 17.82 0.90 22.59; H98 15.88 1.64 24.30; H99 14.65 0.55 23.62; H100 16.10 -0.12 24.39; H101 18.30 0.93 21.60; H102 18.29 0.09 23.15; H103 18.07 1.85 23.10; C104 12.90 -0.53 20.95; N105 13.61 0.72 20.72; C106 12.70 1.84 20.60; H107 13.60 -1.37 21.03; H108 12.21 -0.75 20.13; H109 12.32 -0.49 21.89; H110 13.25 2.76 20.39; H111 11.99 1.69 19.78; H112 12.13 1.98 21.52; C113 17.23 -2.09 20.26; N114 16.25 -1.14 19.78; C115 15.47 -1.68 18.68; H116 17.78 -1.68 21.11; H117 16.76 -3.03 20.58; H118 17.95 -2.34 19.47; H119 14.72 -0.96 18.34; H120 16.11 -1.93 17.82; H121 14.94 -2.60 18.96", "the saddle": "Ge55 11.85 -0.53 15.25; Ge56 14.70 2.31 15.34; S81 11.31 0.10 17.34; H82 10.61 -1.03 17.59; S83 14.06 2.99 17.35; H84 15.10 2.47 18.26; Hf85 15.45 0.67 20.52; C86 15.93 3.53 20.16; N87 16.19 2.30 19.42; C88 17.41 2.39 18.63; H89 16.83 3.88 20.68; H90 15.57 4.33 19.51; H91 15.15 3.36 20.92; H92 17.28 3.07 17.77; H93 17.69 1.41 18.25; H94 18.24 2.79 19.22; C95 15.71 0.90 23.68; N96 16.27 0.84 22.35; C97 17.72 1.00 22.35; H98 15.93 1.86 24.17; H99 14.63 0.79 23.64; H100 16.12 0.11 24.33; H101 18.12 0.97 21.33; H102 18.22 0.20 22.92; H103 18.02 1.96 22.79; C104 12.75 -0.56 20.94; N105 13.44 0.70 20.72; C106 12.51 1.80 20.60; H107 13.47 -1.39 21.03; H108 12.07 -0.80 20.12; H109 12.16 -0.54 21.87; H110 13.03 2.74 20.39; H111 11.79 1.63 19.78; H112 11.93 1.94 21.53; C113 17.13 -2.00 20.18; N114 16.11 -1.08 19.74; C115 15.32 -1.62 18.65; H116 17.69 -1.59 21.02; H117 16.70 -2.96 20.50; H118 17.84 -2.22 19.36; H119 14.55 -0.91 18.32; H120 15.95 -1.85 17.77; H121 14.81 -2.55 18.93", "the path's end": "Ge55 11.83 -0.54 15.24; Ge56 14.72 2.33 15.41; S81 11.15 0.11 17.28; H82 10.50 -1.04 17.54; S83 14.29 3.16 17.40; H84 16.61 3.52 18.35; Hf85 14.91 1.80 19.67; C86 16.77 4.40 20.16; N87 16.80 3.21 19.30; C88 18.14 2.59 19.30; H89 16.92 4.11 21.20; H90 17.54 5.12 19.86; H91 15.79 4.89 20.08; H92 18.89 3.31 18.98; H93 18.14 1.73 18.62; H94 18.39 2.25 20.30; C95 14.35 2.72 22.62; N96 15.26 2.09 21.68; C97 16.47 1.70 22.36; H98 14.78 3.64 23.04; H99 13.41 2.98 22.13; H100 14.12 2.05 23.46; H101 17.17 1.20 21.69; H102 16.26 1.00 23.18; H103 17.00 2.56 22.81; C104 12.46 0.61 20.69; N105 12.89 1.77 19.94; C106 11.81 2.69 19.72; H107 13.29 -0.08 20.88; H108 11.68 0.05 20.15; H109 12.05 0.89 21.67; H110 12.13 3.54 19.11; H111 10.97 2.21 19.20; H112 11.41 3.09 20.67; C113 16.80 -0.77 19.65; N114 15.64 -0.02 19.21; C115 14.76 -0.86 18.43; H116 17.51 -0.14 20.19; H117 16.52 -1.60 20.30; H118 17.33 -1.20 18.78; H119 13.88 -0.30 18.08; H120 15.28 -1.25 17.55; H121 14.39 -1.72 19.00"}, "notes_on_the_results": {"doubts": ["One of the potential's lowest adsorbed complexes reacted as DFT relaxed it, by this step or another, so there may be a way with no barrier, or a deeper well before the saddle."]}, "run_times": ["search for the step's paths with the learned potential PET-MAD and D3(BJ) (121 atoms): 7,812 s on 16 vCPUs (AMD EPYC).", "first guesses at the step's saddles with the learned potential PET-MAD and D3(BJ) (121 atoms): 667 s on 16 vCPUs (AMD EPYC).", "searches for saddles and their ends with a learned potential, and not DFT, 3 runs (121 atoms): 37 to 223 s each on one shared H100.", "turning groups about their bonds, with no energies: 3 s on 4 vCPUs (AMD EPYC).", "relaxations with a learned potential, and not DFT, 2 runs (111 to 121 atoms): 29 to 67 s each on one shared H100.", "checks of the proposed structures with the learned potential PET-MAD and D3(BJ), 2 runs (121 atoms): 65 to 422 s each on 8 vCPUs (AMD EPYC, Intel Xeon).", "r²SCAN+rVV10 relaxation in our DFT code, with the learned potential PET-MAD choosing the steps, 11 runs (84 to 121 atoms): 89 to 535 s each on 16 vCPUs (AMD EPYC, Intel Xeon).", "r²SCAN+rVV10 single point in our DFT code, with a search for lower electronic states, 14 runs (84 to 121 atoms): 146 to 418 s each on 16 vCPUs (AMD EPYC).", "r²SCAN+rVV10 relaxation of a molecule in our DFT code, with the learned potential PET-MAD choosing the steps (37 atoms): 147 s on 16 vCPUs (AMD EPYC).", "r²SCAN+rVV10 single point of a molecule in our DFT code, with a search for lower electronic states (37 atoms): 45 s on 16 vCPUs (AMD EPYC).", "r²SCAN+rVV10 search for saddles and their ends in our DFT code, with the learned potential PET-MAD choosing the steps (121 atoms): 6,323 s on 16 vCPUs (Intel Xeon).", "search for the lowest product with the learned potential PET-MAD and D3(BJ) (121 atoms): 390 s on 16 vCPUs (Intel Xeon).", "r²SCAN+rVV10 relaxation of a molecule in our DFT code, with the learned potential PET-MAD choosing the steps, 2 runs (10 atoms): 21 to 27 s each on 8 vCPUs (AMD EPYC).", "r²SCAN+rVV10 single point of a molecule in our DFT code, with a search for lower electronic states, 2 runs (10 atoms): 17 to 24 s each on 8 vCPUs (AMD EPYC).", "rev-vdW-DF2 single point of a molecule in our DFT code, with a search for lower electronic states (37 atoms): 27 s on 16 vCPUs (AMD EPYC).", "RPBE single point of a molecule in our DFT code, with a search for lower electronic states (37 atoms): 30 s on 16 vCPUs (Intel Xeon).", "HSE06-D3(BJ) single point of a molecule in our DFT code, with a search for lower electronic states (37 atoms): 12 s on one H200.", "ωB97M-V single point of a molecule in our DFT code, with a search for lower electronic states (37 atoms): 19 s on one H200.", "rev-vdW-DF2 single point of a molecule in our DFT code, with a search for lower electronic states (10 atoms): 14 s on 8 vCPUs (AMD EPYC).", "RPBE single point of a molecule in our DFT code, with a search for lower electronic states (10 atoms): 8 s on 8 vCPUs (AMD EPYC).", "HSE06-D3(BJ) single point of a molecule in our DFT code, with a search for lower electronic states (10 atoms): 18 s on 8 vCPUs (AMD EPYC).", "ωB97M-V single point of a molecule in our DFT code, with a search for lower electronic states (10 atoms): 38 s on 8 vCPUs (AMD EPYC).", "rev-vdW-DF2 single point in our DFT code, with a search for lower electronic states (84 atoms): 110 s on 16 vCPUs (AMD EPYC).", "RPBE single point in our DFT code, with a search for lower electronic states (84 atoms): 90 s on 16 vCPUs (AMD EPYC).", "HSE06-D3(BJ) single point in our DFT code, with a search for lower electronic states (84 atoms): 19 s on one H200.", "ωB97M-V single point in our DFT code, with a search for lower electronic states (84 atoms): 55 s on one H200.", "rev-vdW-DF2 single points on 4 structures in our DFT code, with a search for lower electronic states (121 atoms): 643 s on 16 vCPUs (AMD EPYC).", "RPBE single points on 4 structures in our DFT code, with a search for lower electronic states (121 atoms): 330 s on 16 vCPUs (AMD EPYC).", "HSE06-D3(BJ) single points on 4 structures in our DFT code, with a search for lower electronic states (121 atoms): 88 s on one H200.", "ωB97M-V single points on 4 structures in our DFT code, with a search for lower electronic states (121 atoms): 303 s on one H200.", "r²SCAN+rVV10 force constants by finite differences in our DFT code, 6 runs (37 to 121 atoms): 489 to 4,310 s each on 16 vCPUs (AMD EPYC).", "r²SCAN+rVV10 force constants by finite differences in our DFT code (10 atoms): 147 s on 8 vCPUs (AMD EPYC)."]}